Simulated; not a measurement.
{"formula": "ZnTe", "space_group": "F-43m", "property": "a dopant's or impurity's charge states, levels and formation energy", "of": {"defect": "H on Te's site"}, "series": ["Guests on Te's site in ZnTe (F-43m)", "H on Te's site in different crystals"], "results": {"r²SCAN+rVV10": {"method": {"name": "r²SCAN+rVV10 supercell at one k-point, searched from several starting structures in PBEsol, corrected for its size, and set against HSE06's band edges, with the energies of the states that are stable or nearly so from a larger supercell of 128 atoms", "program": "VASP 6.6.1 for the supercells and the alignment of the band edges, and our DFT code for the host's permittivities, gap in HSE06 and competing phases, with our own scripts for the search, the relaxations and the size correction", "known_error": "As it's run here, 16 levels of single donors were 0.12 eV from measured ones on average, or 39% of their mean depth. It gave no value for 4 more, which may be the harder ones. The tests of the method as it's run here weren't blind: the calculation, and our rules for which values count, were refined after results on those cases had been seen, though nothing was fitted to them. With earlier builds and no larger supercell, a blind test missed our pass mark on 20 donors, whose depths were 0.15 eV from measured ones on average (75% of the mean depth). Formation energies were checked only for 8 interstitial 3d metals in Si, and were 0.43 eV (16%) from measured ones on average, and mostly too low.", "formation_energies": "They are VASP's, all shifted by under 0.01 eV, which is our DFT code's difference from it on single points at a charge of +1, each with its own elements. That is because VASP's PAW files here are lighter."}, "values": {"host_band_gap_in_HSE06_eV": 2.32, "stable_charges": [1, -1, -2], "transition_levels": [{"charges": "+1/-1", "above_valence_band_eV": 1.3, "below_conduction_band_eV": 1.02}, {"charges": "-1/-2", "above_valence_band_eV": 1.75, "below_conduction_band_eV": 0.58}], "formation_energy_with_fermi_level_at_valence_band_top_eV": {"+1": 1.71, "0": 3.52, "-1": 4.31, "-2": 6.06, "-3": 8.38}, "formation_energy_with_fermi_level_in_mid_gap_eV": 2.87, "growth_for_these_energies": {"favours_the_defect": "most", "chemical_potentials_from_elements_at_0_K_eV": {"H": -0.71, "Te": -1.07}, "in_equilibrium_with": ["H₂ gas at 1000 K and 1 bar", "elemental Zn"]}, "unpaired_electrons": {"+1": 0, "-1": 0, "-2": 1}}, "bader_charges": {"method": "Bader's partition of r²SCAN+rVV10's density in our DFT code, on VASP's structures and spins, in units of e. They are usually much smaller than formal charges.", "by_the_cell's_charge": {"+1": {"guest": -0.43, "atom_that_it_replaces": -0.6, "nearest_neighbours": [{"element": "Zn", "count": 2, "mean_charge": 0.69, "in_the_perfect_crystal": 0.6}]}, "−1": {"guest": -0.42, "atom_that_it_replaces": -0.6, "nearest_neighbours": [{"element": "Zn", "count": 2, "mean_charge": 0.5, "in_the_perfect_crystal": 0.6}]}, "−2": {"guest": -0.4, "atom_that_it_replaces": -0.6, "nearest_neighbours": [{"element": "Zn", "count": 2, "mean_charge": 0.4, "in_the_perfect_crystal": 0.6}]}}}, "second_code": {"method": "Our DFT code repeated the stable states in r²SCAN+rVV10 as single points on VASP's structures and spins, with its own PAW files and its own energies of the elements. It then searched each for a lower electronic state, with the spin free and the atoms held. The structures, the band edges, any change in a larger supercell and any hydrogen-like estimate are taken from the first calculation, so those aren't checked.", "levels_above_valence_band": {"(+1/−1)": {"VASP_eV": 1.3, "dft_eV": 1.31, "difference_as_percent_of_the_gap": 0.5}, "(−1/−2)": {"VASP_eV": 1.75, "dft_eV": 1.75, "difference_as_percent_of_the_gap": 0.3}}, "formation_energy_from_the_elements_in_mid_gap": {"VASP_eV": 3.23, "dft_eV": 3.23, "difference_as_percent": 0.1}, "search_by_charge": {"+1": "It found no state more than 0.05 eV lower.", "−1": "It found no state more than 0.05 eV lower.", "−2": "It found no state more than 0.05 eV lower."}}, "g0w0": {"method": "Our DFT code ran G₀W₀ from r²SCAN, without spin–orbit coupling, on the host's own cell, with a k-mesh of 4×4×4, and on the defect's closed shells, with the supercell's 54 sites and one k-point. A closed shell's quasiparticle gives the level with the atoms held, and our own code corrects that for the cell's size, taking its charge as a point. VASP's energy of the relaxation that follows is added where an electron leaves, and subtracted where one arrives. A level that takes several electrons at once is the mean of its steps. These levels weren't converged in the cell's size or checked against measurements, and a d or f level can depend strongly on the functional from which G₀W₀ starts.", "host's_gap_eV": 2.53, "levels": {"(+1/−1)": {"r²SCAN+rVV10's_level_as_percent_of_HSE06's_gap": 56, "G₀W₀'s_level_above_its_valence_band_eV": 1.51, "as_percent_of_its_gap": 59, "steps": [{"from_charge": 1, "to_charge": 0, "G₀W₀'s_level_with_the_atoms_held_eV": 2.45, "r²SCAN+rVV10's_relaxation_energy_eV": 0.44, "further_fall_to_the_orientation_as_found_eV": 0.08, "note": "That relaxation is to the final state as relaxed again from its copy nearest the initial structure. The further fall is probably an artefact of this supercell and its k-point. It enters the level as a relaxation does, since the larger supercell's change counts from the orientation as found.", "change_in_a_larger_supercell_eV": 0.22}, {"from_charge": -1, "to_charge": 0, "G₀W₀'s_level_with_the_atoms_held_eV": 0.4, "r²SCAN+rVV10's_relaxation_energy_eV": 0.49, "doubt": "Relaxed from its copy nearest the initial structure, the final state lies 0.08 eV higher in this supercell, so the relaxation energy is unsure by at least that difference.", "change_in_a_larger_supercell_eV": -0.03}]}, "(−1/−2)": {"r²SCAN+rVV10's_level_as_percent_of_HSE06's_gap": 75, "G₀W₀'s_level_above_its_valence_band_eV": 2.1, "as_percent_of_its_gap": 83, "steps": [{"from_charge": -1, "to_charge": -2, "G₀W₀'s_level_with_the_atoms_held_eV": 3.35, "r²SCAN+rVV10's_relaxation_energy_eV": 1.21, "change_in_a_larger_supercell_eV": -0.03}]}}}}, "HSE06": {"method": {"name": "HSE06 supercell at one k-point, with the atoms relaxed from where r²SCAN+rVV10 left them after a search in PBEsol, and also from where the other hybrid did, and corrected for its size, with r²SCAN+rVV10's changes of energy in a larger supercell of 128 atoms", "program": "Our DFT code, after the semilocal runs in VASP 6.6.1, with our own scripts for the search, the relaxations and the size correction", "known_error": "As it's run here, 19 levels of single donors were 0.10 eV from measured ones on average, or 32% of their mean depth. It gave no value for 1 more, which may be the harder ones. The tests of the method as it's run here weren't blind: the calculation, and our rules for which values count, were refined after results on those cases had been seen, though nothing was fitted to them. With an earlier build of VASP, no larger supercell and the atoms held, a blind test missed our pass mark on 20 donors, whose depths were 0.13 eV from measured ones on average (59% of the mean depth)."}, "values": {"host_band_gap_eV": 2.32, "stable_charges": [1, -1, -2], "transition_levels": [{"charges": "+1/-1", "above_valence_band_eV": 1.43, "below_conduction_band_eV": 0.9}, {"charges": "-1/-2", "above_valence_band_eV": 1.96, "below_conduction_band_eV": 0.37}], "capture_of_a_carrier": {"charge_before": -2, "captures": "hole", "zero_phonon_line_eV": 1.96, "relaxation_energy_eV": 0.49, "mean_phonon_energy_meV": 18, "huang_rhys_factor": null, "classical_barrier_to_nonradiative_capture_eV": 1.11, "emission_peak_if_radiative_eV": 1.47, "emission_width_at_300_K_eV": 0.38}}}, "DD-RSH-CAM": {"method": {"name": "DD-RSH-CAM supercell at one k-point, with the atoms relaxed from where r²SCAN+rVV10 left them after a search in PBEsol, and also from where the other hybrid did, and corrected for its size, with r²SCAN+rVV10's changes of energy in a larger supercell of 128 atoms", "program": "Our DFT code, after the semilocal runs in VASP 6.6.1, with our own scripts for the search, the relaxations and the size correction", "known_error": "As it's run here, 20 levels of single donors were 0.15 eV from measured ones on average, or 50% of their mean depth, and mostly too deep. The tests of the method as it's run here weren't blind: the calculation, and our rules for which values count, were refined after results on those cases had been seen, though nothing was fitted to them. With an earlier build of VASP, no larger supercell and the atoms held, a blind test missed our pass mark on 17 donors, whose depths were 0.19 eV from measured ones on average (79% of the mean depth)."}, "values": {"host_band_gap_eV": 2.81, "stable_charges": [1, -1, -2, -3], "transition_levels": [{"charges": "+1/-1", "above_valence_band_eV": 1.63, "below_conduction_band_eV": 1.17}, {"charges": "-1/-2", "above_valence_band_eV": 2.33, "below_conduction_band_eV": 0.47}, {"charges": "-2/-3", "above_valence_band_eV": 2.7, "below_conduction_band_eV": 0.11}], "capture_of_a_carrier": {"charge_before": -2, "captures": "hole", "zero_phonon_line_eV": 2.33, "relaxation_energy_eV": 0.57, "mean_phonon_energy_meV": 17, "huang_rhys_factor": 33.3, "classical_barrier_to_nonradiative_capture_eV": 1.37, "emission_peak_if_radiative_eV": 1.77, "emission_width_at_300_K_eV": 0.41}}}}, "formation_energy_from_the_elements_in_mid_gap": {"about": "The guest comes from its element at 0 K, and any atom that it replaces returns to its own, so no compound limits their chemical potentials. The Fermi level is in the middle of HSE06's gap, and each method has its own lowest charge there. The elements have r²SCAN's structures and magnetic orders in each method, but for weak moments and moves worth under 0.05 eV, and any change that r²SCAN found in a larger supercell is added in each. Unless it's noted otherwise, the r²SCAN and rev-vdW-DF2 values are VASP's, shifted by our DFT code's difference from it on single points in r²SCAN. The HSE06 value comes from the same code and supercells as its levels, with no dispersion forces. The rev-vdW-DF2 value comes from single points in VASP on r²SCAN's structures and spins, at each charge within 0.5 eV of the lowest in r²SCAN. HSE06's and rev-vdW-DF2's formation energies haven't been checked against measurements.", "r²SCAN+rVV10": {"program": "VASP, shifted towards our DFT code", "charge": 1, "energy_eV": 3.23}, "HSE06": {"program": "our DFT code", "charge": 1, "energy_eV": 2.99, "by_charge_with_fermi_level_at_valence_band_top_eV": {"+1": 1.83, "−1": 4.69, "−2": 6.65}}, "rev-vdW-DF2": {"program": "VASP, shifted towards our DFT code", "charge": 1, "energy_eV": 2.86}, "agreement": {"on_the_sign": "they agree", "spread_eV": 0.37, "spread_as_percent_of_the_mean_size": 12}}, "explaining_quantities": {"about": "These are for the first supercell, and the charges that came out stable, except those whose energy is only an estimate. Each functional relaxes from the last one's structure, and stops once it's predicted to gain under 8 meV more (16 in r²SCAN, after its first step), so distances may be a few hundredths of an Å off its own minimum, or still the last one's. One k-point can split bonds that should be equal, by as much as 6% for a soft centre in a narrow gap, and so a splitting of that size doesn't show a real distortion. A guest's move off its site may be false too. Orbitals are Kohn–Sham ones at the supercell's one k-point, which misses the band edges, and count from that functional's own valence-band top with no correction for the cell's charge, so they aren't transition levels. The nearest atoms needn't all be bonded.", "host_band_edges_on_r²SCAN+rVV10's_structure_with_the_mean_potentials_aligned": {"r²SCAN+rVV10": {"valence_band_top_eV": 0.0, "conduction_band_bottom_eV": 1.84}, "HSE06": {"valence_band_top_eV": -0.28, "conduction_band_bottom_eV": 2.05}}, "host_static_permittivity_in_r²SCAN_principal_values": [10.3, 10.3, 10.3], "r²SCAN+rVV10": {"moments_and_shares": "within VASP's atomic spheres", "nearest_atoms_of_the_replaced_atom_Å": {"Zn": [2.63, 2.63, 2.64, 2.64]}, "by_charge": {"+1": {"nearest_atoms_Å": {"Zn": [1.77, 1.78], "Te": [3.61, 3.61]}, "guest_off_its_site_Å": 1.03, "largest_move_of_a_host_atom_Å": 0.63, "the_cell's_moment_μB": 0, "highest_filled_orbital": {"eV": -0.17, "percent_on_the_guest": 0}, "lowest_empty_orbital": {"eV": 1.86, "percent_on_the_guest": 1}}, "-1": {"nearest_atoms_Å": {"Zn": [1.63, 1.73, 3.53], "Te": [3.19]}, "guest_off_its_site_Å": 1.37, "largest_move_of_a_host_atom_Å": 1.77, "the_cell's_moment_μB": 0, "highest_filled_orbital": {"eV": 0.01, "percent_on_the_guest": 3}, "lowest_empty_orbital": {"eV": 2.24, "percent_on_the_guest": 0}}, "-2": {"nearest_atoms_Å": {"Zn": [1.61, 1.64, 3.22], "Te": [3.03]}, "guest_off_its_site_Å": 1.5, "largest_move_of_a_host_atom_Å": 2.82, "the_cell's_moment_μB": 1, "moment_on_the_guest_μB": 0.0, "highest_filled_orbital": {"eV": 0.9, "percent_on_the_guest": 0}, "lowest_empty_orbital": {"eV": 1.56, "percent_on_the_guest": 0}}}}, "HSE06": {"moments_and_shares": "Hirshfeld's and Voronoi's, in our DFT code", "nearest_atoms_of_the_replaced_atom_Å": {"Zn": [2.63, 2.63, 2.64, 2.64]}, "by_charge": {"+1": {"nearest_atoms_Å": {"Zn": [1.8, 1.81], "Te": [3.65, 3.65]}, "guest_off_its_site_Å": 0.97, "largest_move_of_a_host_atom_Å": 0.63, "the_cell's_moment_μB": 0, "highest_filled_orbital": {"eV": -0.2, "percent_on_the_guest": 0}, "lowest_empty_orbital": {"eV": 2.46, "percent_on_the_guest": 10}}, "-1": {"nearest_atoms_Å": {"Zn": [1.67, 1.76], "Te": [3.17, 3.47]}, "guest_off_its_site_Å": 1.4, "largest_move_of_a_host_atom_Å": 1.77, "the_cell's_moment_μB": 0, "highest_filled_orbital": {"eV": 0.09, "percent_on_the_guest": 6}, "lowest_empty_orbital": {"eV": 2.77, "percent_on_the_guest": 6}}, "-2": {"nearest_atoms_Å": {"Zn": [1.63, 1.67, 3.27], "Te": [3.01]}, "guest_off_its_site_Å": 1.54, "largest_move_of_a_host_atom_Å": 2.78, "the_cell's_moment_μB": 1, "moment_on_the_guest_μB": 0.01, "highest_filled_orbital": {"eV": 1.08, "percent_on_the_guest": 4}, "lowest_empty_orbital": {"eV": 2.11, "percent_on_the_guest": 4}}}}, "DD-RSH-CAM": {"moments_and_shares": "Hirshfeld's and Voronoi's, in our DFT code", "nearest_atoms_of_the_replaced_atom_Å": {"Zn": [2.63, 2.63, 2.64, 2.64]}, "by_charge": {"+1": {"nearest_atoms_Å": {"Zn": [1.8, 1.8], "Te": [3.66, 3.66]}, "guest_off_its_site_Å": 0.93, "largest_move_of_a_host_atom_Å": 0.6, "the_cell's_moment_μB": 0, "highest_filled_orbital": {"eV": -0.2, "percent_on_the_guest": 0}, "lowest_empty_orbital": {"eV": 2.79, "percent_on_the_guest": 11}}, "-1": {"nearest_atoms_Å": {"Zn": [1.66, 1.76], "Te": [3.15, 3.39]}, "guest_off_its_site_Å": 1.43, "largest_move_of_a_host_atom_Å": 1.67, "the_cell's_moment_μB": 0, "highest_filled_orbital": {"eV": 0.22, "percent_on_the_guest": 7}, "lowest_empty_orbital": {"eV": 3.03, "percent_on_the_guest": 6}}, "-2": {"nearest_atoms_Å": {"Zn": [1.64, 1.68, 3.28], "Te": [3.0]}, "guest_off_its_site_Å": 1.57, "largest_move_of_a_host_atom_Å": 2.67, "the_cell's_moment_μB": 1, "moment_on_the_guest_μB": 0.01, "highest_filled_orbital": {"eV": 1.29, "percent_on_the_guest": 4}, "lowest_empty_orbital": {"eV": 2.52, "percent_on_the_guest": 4}}, "-3": {"nearest_atoms_Å": {"Zn": [1.66, 1.7, 2.62], "Te": [3.03]}, "guest_off_its_site_Å": 1.57, "largest_move_of_a_host_atom_Å": 2.48, "the_cell's_moment_μB": 0, "highest_filled_orbital": {"eV": 1.36, "percent_on_the_guest": 4}, "lowest_empty_orbital": {"eV": 3.54, "percent_on_the_guest": 0}}}}}, "structure": {"host": {"relaxed_in": "r²SCAN+rVV10", "relaxed_by": "our DFT code", "cell": {"a": 6.081}, "sites": [["Zn", "4a", 0, 0, 0], ["Te", "4c", 0.25, 0.25, 0.25]], "starting_structure": "a measured one from the Crystallography Open Database"}, "defect_in_r²SCAN+rVV10": {"supercell_vectors_Å": [[9.122, 0.0, -9.122], [0.0, 9.122, -9.122], [9.122, 9.122, 0.0]], "the_16_nearest_atoms_from_the_guest_by_charge_Å": {"+1": [["Zn", 0.57, 1.2, -1.18], ["Zn", 0.56, -1.19, 1.21], ["Te", 2.02, -2.99, -0.06], ["Te", 2.01, 0.06, 3.0], ["Te", 2.01, 3.0, 0.06], ["Te", 2.03, -0.05, -2.99], ["Zn", -2.91, 1.87, 1.85], ["Zn", -2.95, -1.85, -1.87], ["Te", -0.9, 2.88, -2.87], ["Te", -0.92, -2.89, 2.89], ["Zn", 3.63, 1.58, 1.57], ["Zn", 3.64, -1.56, -1.57], ["Te", -1.0, -3.03, -3.04], ["Te", -1.0, 3.06, 3.06], ["Zn", 0.5, -4.57, -1.5], ["Zn", 0.51, -1.48, -4.58]], "-1": [["Zn", -0.91, -1.27, -0.46], ["Zn", 1.6, 0.18, 0.63], ["Te", -2.52, 0.12, -1.96], ["Zn", 2.17, -1.11, 2.55], ["Te", 0.61, -2.97, -1.81], ["Te", 0.71, 3.0, -1.72], ["Zn", -1.19, 1.85, 3.07], ["Te", 3.48, 0.04, -1.61], ["Zn", -0.88, 1.73, -3.31], ["Te", -2.37, -2.84, 1.16], ["Te", -2.4, 3.06, 1.16], ["Zn", 2.17, -1.44, -3.32], ["Zn", -3.99, 1.56, -0.34], ["Zn", -0.81, 4.6, -0.38], ["Te", 3.52, 2.99, 1.11], ["Te", 0.6, 0.07, -4.82]], "-2": [["Zn", -0.71, -1.36, -0.48], ["Zn", 0.83, 0.06, 1.41], ["Te", -2.29, 0.12, -1.98], ["Zn", -0.47, 1.66, 2.72], ["Te", 0.94, 2.98, -1.65], ["Te", 0.89, -2.9, -1.85], ["Zn", 2.31, -1.31, 2.65], ["Te", -2.13, -2.86, 1.17], ["Zn", -0.63, 1.75, -3.3], ["Te", -2.13, 3.13, 1.22], ["Zn", -3.66, 1.65, -0.33], ["Te", 3.8, 0.18, -1.68], ["Zn", 2.49, -1.33, -3.32], ["Zn", -0.59, 4.63, -0.37], ["Zn", -3.64, -1.34, 2.74], ["Te", -2.12, 0.17, 4.26]]}}}, "notes": {"on all the methods": ["Charges from +1 to −3 were calculated, in a supercell of 54 atoms whose images lie 12.9 Å apart. There, at one mean-value k-point, away from Γ, VASP relaxed 94 defect structures with PBEsol, and then, with r²SCAN+rVV10, the best at each charge that the defect held. A relaxation stops, often at its first step in the second functional, once it is predicted to gain under 4 meV more in the first or 8 meV in the second (16 after its first step), and that gain is counted. One that runs out of steps may have up to 50 meV left. The size correction (after Kumagai and Oba) uses a static permittivity of 10.3. Of the structures in PBEsol, 60 began from random distortions, at charges of +1, 0, −1, −2 and −3. Where PBEsol left other forms near the best there, the lowest few were relaxed in r²SCAN+rVV10 too. Last, seven in PBEsol began from the best structure of a nearby charge. That stage, with its finds carried to nearby charges, lowered the first supercell's own state by 0.07 eV at 0. Since the first supercell's size can decide between close structures, seven more of them, at charges of −1, −2 and −3, were relaxed in r²SCAN+rVV10 in a larger one too. No clearly lower state came of that.", "Only the nearest neighbours are listed, so longer bonds may be left out.", "Every value leaves out spin–orbit coupling, which in r²SCAN+rVV10 narrows the host's gap by 0.27 eV (15%).", "The host was relaxed with its symmetry kept. On a coarser k-mesh that both codes took, VASP's gap with the supercell's PAW files differs from our DFT code's in HSE06 by −0.140 eV (−6.0%), and in DD-RSH-CAM by −0.109 eV (−3.9%). The conduction-band bottom is set by our DFT code's gap, so depths below it from VASP's cells would change by as much against VASP's own.", "DD-RSH-CAM's share of exact exchange comes from the electronic permittivity in r²SCAN, and wasn't made self-consistent. Fitted to the screening in the random-phase approximation on r²SCAN's bands, its inverse range is 1.19 Å⁻¹.", "The search can still miss a lower structure. In 91 settled defects of a random sample, twelve further random starting structures at each charge that they held lowered the least energy at some Fermi level by over 0.1 eV in 11, in r²SCAN's first supercell. The median of those falls was 0.4 eV (17% of the gap), and the largest 1.9 eV. Counting unstable charges too, 27 of 424 states fell by over 0.1 eV. This record's values include no such further random structures.", "At a charge of 0, the stage with random starts replaced the search's earlier state, for a gain of under 0.5 eV. That earlier state didn't go on to any larger supercell or hybrid, where it could be the lower. ", "To scale any error here, 0.1 eV is 4.3% of this crystal's gap in HSE06. The tests and other runs of ours that the methods' notes cite mostly used earlier builds of the programs."], "on r²SCAN+rVV10": ["Aligned by the mean electrostatic potential, HSE06's valence-band top lies 0.28 eV below r²SCAN+rVV10's, and its conduction-band bottom 0.21 eV above r²SCAN+rVV10's, whose gap is 1.84 eV with the supercell's settings. Unless it is said below, a deep level stays put while those edges move, so its depth changes by that edge's shift.", "With r²SCAN+rVV10, VASP also relaxed the states that are stable or nearly so in a larger supercell, of 128 atoms whose images lie 17.2 Å apart, and corrected them likewise. That changed their energies by −0.02 eV at +1, +0.20 eV at 0, +0.17 eV at −1, +0.14 eV at −2 and +0.20 eV at −3. The results include those changes, while the structures and the relaxation that follows a capture are the first cell's. Any other charge takes the change of the nearest one that was repeated. Counting from the valence-band top, the first cell alone gave (+1/−1) at 1.21 eV; (−1/−2) at 1.77 eV; (−2/−3) at 2.27 eV.", "The level (+1/−1) takes more than one electron at once (negative U), and there the charge 0 lies 0.51 eV higher.", "At a charge of +1, it has 2 Zn at 1.78 Å, where Te had 4 Zn at 2.63 Å (of which 2 Zn are now 3.92 to 3.95 Å away), and lies 1.0 Å off the site. At a charge of −1, it has 2 Zn at 1.63 to 1.73 Å, where Te had 4 Zn at 2.63 Å (of which 2 Zn are now 3.53 to 3.78 Å away), and lies 1.4 Å off the site, and one Zn atom has moved 1.8 Å towards the defect's site. At a charge of −2, with one unpaired electron and 59% of the atoms' spin on three Zn, it has 2 Zn at 1.61 to 1.64 Å, where Te had 4 Zn at 2.63 Å (of which 2 Zn are now 3.22 to 3.75 Å away), and lies 1.5 Å off the site, and one Zn atom has moved 2.8 Å towards the defect's site.", "At a charge of −3 it or the atoms near it can rearrange, but the best such structure that was found misses being stable by 0.00 eV where it comes nearest: it has 3 Zn at 1.63 to 2.54 Å, where Te had 4 Zn at 2.63 Å (of which 1 Zn is now 3.75 Å away), and lies 1.6 Å off the site, and one Zn atom has moved 2.9 Å towards the defect's site.", "The atoms then move, by 13.1 amu^½ Å in mass-weighted distance, and give 0.35 eV to phonons, so the emission peaks at 1.40 eV. Of that relaxation, 0.05 eV is the correction for the cell's size, mostly for the ions' polarisation beyond it. The motion and its forces are only those within the cell. By the forces that set off that motion, the phonons' mean energy is 28 meV. That makes the band 0.23 eV wide at half its height in the cold, and 0.33 eV at 300 K. The two states' parabolas cross 1.4 eV up, which is the classical barrier to capture without light. Any error in HSE06's gap passes into these energies. Stiff modes rule the phonons' mean energy, and far softer ones the atoms' motion, so that Huang–Rhys factor can't be trusted. In our tests of an earlier version of this method in GaN, emission peaks were 0.15 to 0.9 eV too low, or 4 to 26% of its gap.", "These further numbers aren't settled. At a charge of 0 the search for a trapped electron found one that is bound by 0.63 eV, but only 19% of it lies on its leading atom. The distortion that traps the electron costs 1.31 eV, so that its light would peak at 0.39 eV.", "H₂ is taken as no richer than at 1000 K and 1 bar, and all else is at 0 K.", "The size correction reaches 2.0 eV in the first supercell, so the energy at a charge of −3 is less sure.", "The chemical potentials rest on energies at 0 K in r²SCAN+rVV10, by our DFT code, of the elements, the host and any competing phases, each relaxed within its symmetry and searched for lower magnetic states in small cells. Those phases were picked from lists of known and predicted crystals by earlier calculations and learned potentials' estimates, so one may have been missed. Unmeasured cells that seem to be only the host with a little of the guest weren't counted."], "on HSE06": ["Our DFT code then relaxed the perfect cell and six of the defect's structures in HSE06, on the same lattice but without dispersion forces. The perfect cell's atoms hardly moved. The valence-band top is the perfect cell's highest level, moved by HSE06's step from its k-point to the true top, and the gap of 2.3 eV is HSE06's by our DFT code.", "At each structure's end our DFT code searched for a lower electronic state, with the net spin free. The atoms were held in that search, so it can miss a state that is lower only once they have moved. For the states that count it found none more than 0.03 eV lower.", "At a charge of −3 the defect was also relaxed from the structure and spin that it has in DD-RSH-CAM, which gave no clearly lower state that it holds tightly.", "With r²SCAN+rVV10, VASP also relaxed the states that are stable or nearly so in a larger supercell, of 128 atoms whose images lie 17.2 Å apart, and corrected them likewise. That changed their energies by −0.02 eV at +1, +0.20 eV at 0, +0.17 eV at −1, +0.14 eV at −2 and +0.20 eV at −3. HSE06 wasn't run in that cell, and its energies at those charges are given the same changes. Any other charge takes the change of the nearest one that was repeated.", "As the Fermi level rises through the gap, the defect's charge goes from +1 to −1, then −2. (+1/−1) lies 1.43 eV above the valence-band top and 0.90 eV below the conduction-band bottom. It takes more than one electron at once (negative U), and there the charge 0 lies 0.55 eV higher. (−1/−2) lies 1.96 eV above the valence-band top and 0.37 eV below the conduction-band bottom.", "At a charge of +1, it has 2 Zn at 1.81 Å, where Te had 4 Zn at 2.63 Å (of which 2 Zn are now 3.90 Å away), and lies 1.0 Å off the site. At a charge of −1, it has 2 Zn at 1.67 to 1.76 Å, where Te had 4 Zn at 2.63 Å (of which 2 Zn are now 3.59 to 3.75 Å away), and lies 1.4 Å off the site, and one Zn atom has moved 1.8 Å towards the defect's site. At a charge of −2, with one unpaired electron and 60% of the atoms' spin on three Zn, it has 2 Zn at 1.63 to 1.67 Å, where Te had 4 Zn at 2.63 Å (of which 2 Zn are now 3.27 to 3.81 Å away), and lies 1.5 Å off the site, and one Zn atom has moved 2.8 Å towards the defect's site.", "At a charge of −3 it can rearrange, but the best such structure that was found misses being stable by 0.10 eV where it comes nearest: it has 3 Zn at 1.66 to 2.61 Å, where Te had 4 Zn at 2.63 Å (of which 1 Zn is now 3.77 Å away), and lies 1.6 Å off the site, and one Zn atom has moved 2.8 Å towards the defect's site.", "The defect's own relaxation in HSE06 gained 0.00 eV at +1, 0.01 eV at 0, 0.01 eV at −1, 0.02 eV at −2 and 0.03 eV at −3.", "At a charge of −2 the defect can capture a hole from the valence-band top, which frees 1.96 eV. The atoms then move, by 12.8 amu^½ Å in mass-weighted distance, and give 0.49 eV to phonons, so the emission peaks at 1.47 eV. Of that relaxation, 0.04 eV is the correction for the cell's size, mostly for the ions' polarisation beyond it. The motion and its forces are only those within the cell. By the forces that set off that motion, the phonons' mean energy is 18 meV. That makes the band 0.22 eV wide at half its height in the cold, and 0.38 eV at 300 K. The two states' parabolas cross 1.1 eV up, which is the classical barrier to capture without light. Any error in HSE06's gap passes into these energies. Stiff modes rule the phonons' mean energy, and far softer ones the atoms' motion, so that Huang–Rhys factor can't be trusted. This hybrid's light, as it's calculated here, wasn't checked against measurement."], "on DD-RSH-CAM": ["Our DFT code then relaxed the perfect cell and six of the defect's structures in DD-RSH-CAM, on the same lattice but without dispersion forces. The perfect cell's atoms hardly moved. The valence-band top is the perfect cell's highest level, moved by DD-RSH-CAM's step from its k-point to the true top, and the gap of 2.8 eV is DD-RSH-CAM's by our DFT code. DD-RSH-CAM's share of exact exchange falls from 100% at short range to 13% at long range, which is the inverse of the crystal's electronic permittivity, and is half way between at 0.4 Å.", "At each structure's end our DFT code searched for a lower electronic state, with the net spin free. The atoms were held in that search, so it can miss a state that is lower only once they have moved. For the states that count it found none more than 0.03 eV lower.", "At a charge of −3 the defect was also relaxed from the structure and spin that it has in HSE06, which gave no clearly lower state that it holds tightly.", "With r²SCAN+rVV10, VASP also relaxed the states that are stable or nearly so in a larger supercell, of 128 atoms whose images lie 17.2 Å apart, and corrected them likewise. That changed their energies by −0.02 eV at +1, +0.20 eV at 0, +0.17 eV at −1, +0.14 eV at −2 and +0.20 eV at −3. DD-RSH-CAM wasn't run in that cell, and its energies at those charges are given the same changes. Any other charge takes the change of the nearest one that was repeated.", "As the Fermi level rises through the gap, the defect's charge goes from +1 to −1, then −2, then −3. (+1/−1) lies 1.63 eV above the valence-band top and 1.17 eV below the conduction-band bottom. It takes more than one electron at once (negative U), and there the charge 0 lies 0.55 eV higher. (−1/−2) lies 2.33 eV above the valence-band top and 0.47 eV below the conduction-band bottom. (−2/−3) lies 2.70 eV above the valence-band top and 0.11 eV below the conduction-band bottom.", "That puts (+1/−1) 1.02 eV and (−1/−2) 0.58 eV below HSE06's conduction-band bottom.", "At a charge of +1, it has 2 Zn at 1.80 Å, where Te had 4 Zn at 2.63 Å (of which 2 Zn are now 3.83 Å away), and lies 0.9 Å off the site. At a charge of −1, it has 2 Zn at 1.66 to 1.76 Å, where Te had 4 Zn at 2.63 Å (of which 2 Zn are now 3.58 to 3.66 Å away), and lies 1.4 Å off the site, and one Zn atom has moved 1.7 Å towards the defect's site. At a charge of −2, with one unpaired electron and 60% of the atoms' spin on three Zn, it has 2 Zn at 1.64 to 1.68 Å, where Te had 4 Zn at 2.63 Å (of which 2 Zn are now 3.28 to 3.84 Å away), and lies 1.6 Å off the site, and one Zn atom has moved 2.7 Å towards the defect's site. At a charge of −3, it has 3 Zn at 1.66 to 2.62 Å, where Te had 4 Zn at 2.63 Å (of which 1 Zn is now 3.69 Å away), and lies 1.6 Å off the site, and one Zn atom has moved 2.5 Å towards the defect's site.", "The defect's own relaxation in DD-RSH-CAM gained 0.02 eV at +1, 0.04 eV at 0, 0.08 eV at −1, 0.09 eV at −2 and 0.12 eV at −3.", "At a charge of −2 the defect can capture a hole from the valence-band top, which frees 2.33 eV. The atoms then move, by 12.1 amu^½ Å in mass-weighted distance, and give 0.57 eV to phonons, so the emission peaks at 1.77 eV. Of that relaxation, 0.05 eV is the correction for the cell's size, mostly for the ions' polarisation beyond it. The motion and its forces are only those within the cell. By the forces that set off that motion, the phonons' mean energy is 17 meV, and so the Huang–Rhys factor is 33. That makes the band 0.23 eV wide at half its height in the cold, and 0.41 eV at 300 K. The two states' parabolas cross 1.4 eV up, which is the classical barrier to capture without light. Any error in DD-RSH-CAM's gap passes into these energies. Stiff modes rule the phonons' mean energy, so the Huang–Rhys factor is a lower bound. This hybrid's light, as it's calculated here, wasn't checked against measurement.", "That near the conduction-band bottom, and at so high a charge, (−2/−3) may not lie in the gap at all, given the error of the correction for the cell's size."]}, "run_times": ["HSE06 single point, with a search for lower states, in our DFT code, 2 runs (54 atoms): 156 to 1,503 s each on 8 vCPUs (AMD EPYC, Intel Xeon).", "HSE06 relaxation, with a search for lower states, in our DFT code, 7 runs (54 atoms): 279 to 1,862 s each on 8 vCPUs (AMD EPYC, Intel Xeon).", "HSE06 band edges of the host in our DFT code (2 atoms): 31 s on 16 vCPUs (Intel Xeon).", "DD-RSH-CAM single point, with a search for lower states, in our DFT code, 2 runs (54 atoms): 471 to 1,373 s each on 8 vCPUs (Intel Xeon).", "DD-RSH-CAM relaxation, with a search for lower states, in our DFT code, 7 runs (54 atoms): 239 to 2,473 s each on 8 vCPUs (AMD EPYC, Intel Xeon).", "DD-RSH-CAM band edges of the host in our DFT code (2 atoms): 32 s on 16 vCPUs (Intel Xeon).", "HSE06 single point of a reference in our DFT code, 2 runs (2 to 3 atoms): 5 to 46 s each on 8 vCPUs (AMD EPYC).", "r²SCAN+rVV10 single point, with a search for lower states, in our DFT code, 4 runs (54 atoms): 60 to 266 s each on 8 vCPUs (AMD EPYC, Intel Xeon).", "r²SCAN+rVV10 single point of a reference in our DFT code, 2 runs (2 to 3 atoms): 4 to 7 s each on 8 vCPUs (AMD EPYC).", "G₀W₀ of the host in our DFT code (2 atoms): 8 s on 16 vCPUs (AMD EPYC).", "G₀W₀ of a doped supercell in our DFT code, 2 runs (54 atoms): 116 to 117 s each on 16 vCPUs (AMD EPYC)."]}